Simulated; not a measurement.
{"formula": "La5Ru3Ge2", "space_group": "I2_13", "property": "Mössbauer parameters", "of": {"nucleus": "99Ru"}, "method": {"name": "r²SCAN", "program": "dft", "known_error": "In our tests its isomer shifts missed 11 measured ones by 0.06 mm/s on average, of a range of 1.9."}, "notes": ["The parameters are for atoms at rest. Velocities are for the γ ray of 89.4 keV. The coupling is eQVzz, for the excited level's tabulated quadrupole moment Q of +231 mb (Stone, IAEA, INDC(NDS)-0833, 2021).", "The isomer shift is against Ru metal, from the density at the nucleus by a straight line that is fitted to the measured shifts of 11 sites. Four of those are complex ions, which we calculated in salts of our own choice. We haven't compared this nucleus's calculated couplings with measured ones.", "Where the asymmetry is near 1, the signs and Vzz's axis say little."], "values": {"sites": {"Ru": {"isomer_shift_mm_per_s": -0.09, "quadrupole_coupling_mm_per_s": 1.15, "Vzz_1e21_V_per_m2": 14.8, "asymmetry": 0.93, "Vzz_axis": "at 89° to its shortest bond (to Ge)"}}}, "structure": {"cell": {"a": 9.89}, "sites": [["La", "8a", 0.1084, 0.1084, 0.1084], ["La", "12b", 0.4484, 0, 0.25], ["Ru", "12b", 0.8651, 0, 0.25], ["Ge", "8a", 0.2963, 0.2963, 0.2963]], "relaxed_in": "r²SCAN", "starting_structure": "a guess, made by putting other elements into another crystal's structure, and relaxing or resizing it with learned potentials"}, "ground_state": {"method": "r²SCAN", "program": "dft", "energy_above_hull_meV_per_atom": 9, "magnetic_order": "none"}, "notes_on_the_results": {"notes": ["By Löwdin's projections, Ru's d orbitals hold 7.50 electrons, and dxy + dx²−y² − (dxz + dyz)/2 − dz² is −0.06, with z along the axis of Vzz. These counts move charge from anions to cations, so they compare only between sites with like neighbours, and to about 0.03 electron. A positive imbalance makes Vzz more positive, but uneven p orbitals, which aren't counted, often outweigh it."]}, "run_times": {"this_property": ["r²SCAN single point with electric field gradients, 2 runs (20 atoms): 20 s (6×6×6 k-mesh) and 32 s (8×8×8 k-mesh) on 16 vCPUs (AMD EPYC).", "r²SCAN single point (20 atoms, 6×6×6 k-mesh): 35 s on 16 vCPUs (Intel Xeon).", "Together these used 23 vCPU-minutes."]}}